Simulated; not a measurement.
{"material": "amorphous Si₂₈Ge₆Se₄₇Te₁₉", "family": "infrared chalcogenide glasses", "design": {"base": "Se", "second": "Ge", "second_percent": 6, "third": "Si", "third_percent": 28, "fourth": "Te", "fourth_percent": 19}, "nominal_atomic_percent": {"Ge": 6.0, "Se": 47.0, "Si": 28.0, "Te": 19.0}, "method": "A learned potential (a NEP) cooled 6 melts of about 100 atoms (starting temperature 1200 K) at 0.7 K/ps, under 0.3 GPa, and another, PET-MAD, annealed them. r²SCAN+rVV10 then relaxed each glass's atoms and volume at 0 K. The melts were cooled under a load, which was chosen to bring six trial glasses near their measured densities. So fast a quench leaves more disorder than a real glass has, and the composition may really crystallise or unmix. VASP then calculated the cells in r²SCAN+rVV10 at one k-point, without spin. A cell counts as relaxed if no force is over 0.15 eV/Å. A learned potential proposes how the ions follow a strain or a field, and directions in which it slides are pinned. That can leave one cell's modulus a fifth too high. The moduli are Voigt's averages, an upper bound. Neighbours are counted within 0.4 Å of the sum of their covalent radii but not across four-membered rings, and their means are over the atoms. The mean bond length averages each kind of bond's median. The formation energy is from the elements' crystals and molecules, whose runs had their own cutoff and k-meshes, with no correction. The electrons' responses are plain r²SCAN's. The spectrum is of independent electrons on a finer mesh, with the empty bands raised by HSE06's shift. Tauc's line is fitted where α is 100,000 to 400,000 per cm. The index is at 1550 nm, from that spectrum alone. The index leaves out the defects' absorption, below the Tauc gap or under 0.25 eV in r²SCAN. A nearly gapless cell's index can be a fifth from the others'.", "check_against_measurements": {"summary": "Against measurements on chalcogenide films and glasses, this method's mean error, and its root-mean-square error in a change, were: density 3% low and 4% (32 cases, and 1 with no value); Young's modulus 14% low and 20% (32 cases); index 7% high and 11% (18 cases); dielectric constant κ 4% high and 24% (8 cases, and 2 with no value); Tauc gap 22% low and 29% (27 cases). Over amorphous materials of all sorts, they were 1% high and 2% for 50 bond lengths, and 1% high and 13% for 53 coordination numbers. Between like materials the Tauc gap did no better than predicting no change. There were too few cases to judge dielectric constant κ. No formation energy or thermal conductivity was compared.", "properties": {"density": {"bar": "met", "least_change_taken_as_resolved": "10%"}, "Young's modulus": {"bar": "missed, with an error in a change of 20%, against a bar of 13% and 44% for predicting no change", "least_change_taken_as_resolved": "22%"}, "refractive index": {"bar": "missed, with an error in a change of 11%, against a bar of 3.5% and 22% for predicting no change", "least_change_taken_as_resolved": "13%"}, "mean bond length": {"bar": "missed, with an error in a change of 2.7% among films, against a bar of 2% and 22% for predicting no change", "least_change_taken_as_resolved": "4%"}, "mean coordination number": {"bar": "missed, with an error in a change of 13% (15% among films), against a bar of 10% and 69% for predicting no change", "least_change_taken_as_resolved": "17%"}}, "failed": {"Tauc gap, between like materials": "an error in a change of 29%, against a bar of 9% and 24% for predicting no change"}}, "remarks": ["Tauc's line is fitted to the cells' mean r²SCAN spectrum of independent electrons, raised by that much, where α is 100,000 to 400,000 cm⁻¹."], "density_g_per_cm3": {"mean": 3.759, "standard_error": 0.026, "cells": 6}, "youngs_modulus_gpa": {"mean": 13.418, "standard_error": 0.482, "cells": 6}, "refractive_index": {"mean": 2.371, "standard_error": 0.026, "cells": 4}, "static_dielectric_constant": {"mean": 7.346, "standard_error": 0.119, "cells": 4}, "tauc_gap_ev": {"mean": 1.712, "standard_error": 0.069, "cells": 4}, "mean_coordination": {"mean": 2.67, "standard_error": 0.004, "cells": 6}, "mean_bond_length_angstrom": {"mean": 2.378, "standard_error": 0.002, "cells": 6}, "formation_energy_ev_per_atom": {"mean": -0.263, "standard_error": 0.003, "cells": 6}, "reuss_lower_bound_on_youngs_modulus_gpa": 10.665, "neighbours": {"Ge": {"Ge": {"number": 0.167, "median_distance_angstrom": 2.496}, "Se": {"number": 1.778, "median_distance_angstrom": 2.397}, "Si": {"number": 0.167, "median_distance_angstrom": 2.432}, "Te": {"number": 1.417, "median_distance_angstrom": 2.636}}, "Se": {"Ge": {"number": 0.227, "median_distance_angstrom": 2.397}, "Si": {"number": 1.773, "median_distance_angstrom": 2.291}}, "Si": {"Ge": {"number": 0.036, "median_distance_angstrom": 2.432}, "Se": {"number": 2.976, "median_distance_angstrom": 2.291}, "Si": {"number": 0.155, "median_distance_angstrom": 2.357}, "Te": {"number": 0.833, "median_distance_angstrom": 2.521}}, "Te": {"Ge": {"number": 0.447, "median_distance_angstrom": 2.636}, "Se": {"number": 0.026, "median_distance_angstrom": 2.54}, "Si": {"number": 1.228, "median_distance_angstrom": 2.521}, "Te": {"number": 0.368, "median_distance_angstrom": 2.75}}}, "spectrum": {"note": "Near and below the gap it includes the defect states that so fast a quench leaves.", "photon_energy_ev": [0.7, 1.2, 1.7, 2.2, 2.7, 3.2, 3.7, 4.2, 4.7], "epsilon_2": [0.0, 0.025, 0.317, 0.876, 2.007, 3.114, 4.207, 5.13, 6.197]}, "notes_on_the_results": {"remarks": ["HSE06's highest filled and lowest empty levels at Γ, which may be a defect's, lie 1.70, 1.11, 1.53, 1.92 eV apart in the cells. It puts the six levels on each side of the gap 0.52 eV further apart, on average, than r²SCAN does.", "The cells' own indices are 2.396, 2.417, 2.297, 2.372, and those cells' mean density is 3.754 g/cm³."]}, "run_times": ["melt and quench on a learned NEP in LAMMPS, and an anneal on PET-MAD-S 1.6, 6 runs (100 atoms): 1,019 to 1,928 s each on 4 vCPUs (AMD EPYC).", "r²SCAN+rVV10 relaxation in VASP, 6 runs (100 atoms): 260 to 751 s each on 16 vCPUs (AMD EPYC, Intel Xeon).", "r²SCAN response to a field in VASP, 4 runs (100 atoms): 953 to 3,061 s each on 16 vCPUs (AMD EPYC, Intel Xeon).", "r²SCAN+rVV10 force constants in VASP, 4 runs (100 atoms): 654 to 1,199 s each on 16 vCPUs (AMD EPYC, Intel Xeon).", "r²SCAN+rVV10 elastic constants in VASP, 6 runs (100 atoms): 929 to 1,818 s each on 16 vCPUs (AMD EPYC, Intel Xeon).", "HSE06 levels in VASP, 4 runs (100 atoms): 135 to 350 s each on 16 vCPUs (AMD EPYC, Intel Xeon).", "r²SCAN optical spectrum in VASP, 4 runs (100 atoms): 406 to 939 s each on 16 vCPUs (AMD EPYC, Intel Xeon)."]}